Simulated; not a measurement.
{"formula": "Ba2NiPt4Sb3", "space_group": "P-4m2", "property": "Bader charges", "method": {"name": "r²SCAN, with Bader's analysis of the density", "program": "our DFT code", "known_error": "In our tests on over 100 crystals, our DFT code's and VASP's mean charges of an element differed by 0.01 e in the median, and by about 0.3 e at most, in perchlorates, where our DFT code's match a calculation with all the electrons."}, "notes": ["Sites are numbered by element in the order of the structure's list, and are given only where an element's atoms differ by 0.05 e or more.", "A Bader charge is not an oxidation state: in a salt it's usually smaller, and in an alloy it also counts how the atoms share the space.", "Our own script averages the atoms' charges, and gives any maximum of the density on a bond between two like atoms of a non-metal or metalloid to those atoms.", "Electrons between the atoms, as in an electride, count as an atom's unless the density has a maximum there.", "The values leave out spin–orbit coupling.", "The remaining notes are on the crystal's structure and ground state.", "r²SCAN can give a metal moments that are too large, or that the real one lacks, and can choose the wrong order."], "caution": "The crystal's structure or ground state is in some doubt; see the notes after the results.", "structure": {"cell": {"a": 4.7, "c": 10.459}, "sites": [["Ba", "2g", 0, 0.5, 0.2445], ["Ni", "1a", 0, 0, 0], ["Pt", "1c", 0.5, 0.5, 0.5], ["Pt", "1d", 0, 0, 0.5], ["Pt", "2g", 0, 0.5, 0.8863], ["Sb", "1b", 0.5, 0.5, 0], ["Sb", "2g", 0, 0.5, 0.6274]], "relaxed_in": "r²SCAN", "starting_structure": "a calculated one from the Alexandria database"}, "values": {"mean_charges_e": {"Ba": 1.31, "Ni": 0.24, "Pt": -0.97, "Sb": 0.34}, "charges_of_unlike_sites_e": {"Pt1": -0.83, "Pt2": -0.85, "Pt3": -1.1, "Sb1": 0.3, "Sb2": 0.36}, "mean_basin_volumes_Å3": {"Ba": 24.7, "Ni": 15.1, "Pt": 25.0, "Sb": 22.2}}, "ground_state": {"method": "r²SCAN", "program": "our DFT code", "energy_above_hull_meV_per_atom": 60, "magnetic_order": "antiferromagnetic"}, "notes_on_the_results": {"notes": ["The remaining notes are on the crystal's structure and ground state.", "In its magnetic order, a distortion shifts atoms by up to 0.04 Å, which is averaged out in the structure that is given."]}, "run_times": {"this_property": ["Our DFT code, r²SCAN single point with Bader charges (20 atoms, 216 k-points, spin-polarised): 82 s on 16 vCPUs (AMD EPYC)."]}}